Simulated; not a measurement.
{"formula": "Li2O2", "space_group": "Immm", "property": "elastic stiffness", "method": {"name": "r²SCAN, from the stresses under small strains with the atoms relaxed, at 0 K", "program": "dft", "known_error": "In our tests of r²SCAN on semiconductors and insulators without moments, the bulk modulus was typically 6% from the measured one (167 crystals), and the shear modulus 4%, mostly too high (57)."}, "notes": ["The remaining notes are on the crystal's structure and ground state.", "The gap in r²SCAN is typically 20 to 30% too narrow, by our tests."], "caution": "Some of these results are doubtful; see the notes after them.", "values": {"bulk_modulus_GPa": null, "shear_modulus_GPa": null, "young_modulus_GPa": null, "poisson_ratio": null, "elastically_stable": null, "elastic_constants_GPa": null, "density_g_per_cm3": 2.26}, "measured": ["Measured on Li2O2 (hexagonal, P63/mmc): density 2.31 g/cm³ (298 K).", "Measured on Li2O2 (P63/mmc): density 2.297 g/cm³."], "structure": {"cell": {"a": 3.053, "b": 4.148, "c": 5.325}, "sites": [["Li", "4i", 0, 0, 0.2821], ["O", "4g", 0, 0.3184, 0]], "relaxed_in": "r²SCAN", "starting_structure": "a guess, made by putting other elements into another crystal's structure, and relaxing or resizing it with learned potentials"}, "ground_state": {"method": "r²SCAN", "program": "dft", "energy_above_hull_meV_per_atom": 51, "magnetic_order": "none"}, "notes_on_the_results": {"notes": ["Two cells with opposite strains lie on average 1.32 meV per atom lower than they would if their stress were linear in the strain, so the stresses give no reliable elastic constants. That happens where the structure is a shallow saddle at 0 K, so that a small strain of either sign tips its atoms off their places.", "A linear fit to the stresses all the same gives, in GPa, C₁₁ = 161, C₁₂ = 20.3, C₁₃ = 27.3, C₂₂ = 172, C₂₃ = 29.6, C₃₃ = 203, C₄₄ = −0.6, C₅₅ = 46.6, C₆₆ = −46.9 (atoms relaxed under strains of about 1%, x along a and y in the plane of a and b). By those the crystal would be mechanically unstable, but such a fit can't show that it is. These numbers may be far off, and don't count as results.", "The remaining notes are on the crystal's structure and ground state.", "The crystal lies 51 meV per atom above another structure of this formula, one from the Materials Project in space group P6_3/mmc."]}, "run_times": {"this_property": ["r²SCAN relaxation in a fixed cell for the elastic constants, 7 runs (4 atoms, 576 k-points): from 4 s (1 step) to 16 s (7 steps) on 4 vCPUs (Intel Xeon), summing to 77 s."]}}